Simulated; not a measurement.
{"formula": "ZnIn2Se3S", "space_group": "P1", "property": "second-order optical susceptibility", "method": {"name": "r²SCAN perturbation theory to third order, for the electrons at low frequency with the ions held, on the structure from r²SCAN+rVV10", "program": "The DFT code, with our own scripts for the figures over directions", "known_error": "In our tests on 17 crystals with gaps over 1.5 eV in r²SCAN, a main entry was typically 15% from the one measured with infrared light and at worst 3 times it, in NaNO₂, and small entries were far rougher."}, "notes": ["The response has local fields but no excitons, and keeps r²SCAN's own gap, which is about 1.6 eV on its k-mesh, though a mesh can miss the band edges.", "d is half of χ⁽²⁾, in Voigt's notation with x along a, y along b and z normal to both. Symmetry, and Kleinman's at low frequency, gives the entries that aren't listed, and all change sign in the inverted crystal.", "A powder's d is Kurtz and Perry's root mean square over orientations, which ignores phase matching. The largest d is a size, without its sign.", "The remaining notes are on the crystal's structure and ground state.", "The gap in r²SCAN+rVV10 is typically 20 to 30% too narrow, by our tests."], "structure": {"cell": {"a": 5.64, "b": 5.649, "c": 6.952, "alpha": 66.15, "beta": 66.18, "gamma": 89.61}, "sites": [["Zn", "1a", 0, 0, 0], ["In", "1a", 0.5071, 0.4895, 0.0034], ["In", "1a", 0.756, 0.2444, 0.5091], ["Se", "1a", 0.1366, 0.0735, 0.2685], ["Se", "1a", 0.3513, 0.8616, 0.7384], ["Se", "1a", 0.6067, 0.6475, 0.2692], ["S", "1a", 0.9011, 0.3707, 0.7541]], "relaxed_in": "r²SCAN+rVV10", "starting_structure": "a calculated one from the Open Quantum Materials Database"}, "values": {"powder_d_pm_per_V": 28.3, "largest_d_with_pump_and_harmonic_polarised_alike_pm_per_V": 42.2, "light_polarised_for_that_d": "at θ = 53° from z and φ = −45° from x", "d_pm_per_V": {"d14": 33.3, "d13": -2.59, "d32": -2.59, "d12": 2.23, "d23": 1.51, "d31": -1.5, "d33": -1.41, "d11": -0.85, "d16": -0.48, "d22": 0.02}, "refractive_indices_for_light_polarised": {"at θ = 56° from z and φ = −137° from x": 2.536, "at θ = 35° from z and φ = 57° from x": 2.568, "at θ = 83° from z and φ = −43° from x": 2.576}, "miller_ratio_pm_per_V": 0.165}, "ground_state": {"method": "r²SCAN+rVV10", "program": "dft", "energy_above_hull_meV_per_atom": 10, "magnetic_order": "none"}, "notes_on_the_results": {"notes": ["Miller's ratio is the powder's d over the cube of the mean linear susceptibility. The run bounds its own numerical error at 0.01 pm/V in an entry of d."]}, "run_times": {"this_property": ["r²SCAN DFPT Raman tensors and χ⁽²⁾ with their ground state (7 atoms, 4×4×4 k-mesh, 384-point k-mesh for the density and further k-points of its own for the field's response): 11 min on 16 vCPUs (AMD EPYC)."]}}